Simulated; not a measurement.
{"formula": "ZrNiRhIr", "space_group": "Pmmm", "property": "electric field gradients and quadrupole couplings", "method": {"name": "r²SCAN", "program": "our DFT code", "known_error": "These runs use our DFT code's usual PAW data, as the ground state did."}, "notes": ["The gradients are for atoms at rest. Vzz is the tensor's principal value of largest size. A coupling is the size of eQVzz/h, for the isotope's tabulated quadrupole moment Q (Stone, IAEA, INDC(NDS)-0833, 2021).", "Spin–orbit coupling is left out, which can move the gradients at and beside Ir. In our tests it moved some heavy elements' by next to nothing, and Bi's in Bi₂Se₃ by over half.", "The gradients are those of the magnetic state, whose order, uneven filling of the orbitals or slight distortion can give a site a gradient or an asymmetry that the structure's symmetry forbids. Where it makes a site's atoms differ, the largest is given. An NQR line leaves out the hyperfine field of that order, which would split it."], "caution": "Some of these results are doubtful; see the notes after them.", "structure": {"cell": {"a": 3.784, "b": 3.908, "c": 3.951}, "sites": [["Zr", "1a", 0, 0, 0], ["Ni", "1g", 0, 0.5, 0.5], ["Rh", "1f", 0.5, 0.5, 0], ["Ir", "1d", 0.5, 0, 0.5]], "relaxed_in": "r²SCAN", "starting_structure": "a calculated one from the Alexandria database"}, "values": {"sites": {"Zr": {"Vzz_1e21_V_per_m2": 2.24, "asymmetry": 0.4, "isotope": "91Zr", "quadrupole_coupling_size_MHz": 9.54, "highest_NQR_line_MHz": 2.78}, "Ni": {"Vzz_1e21_V_per_m2": 0.8, "asymmetry": 0.09, "isotope": "61Ni", "quadrupole_coupling_size_MHz": 3.11, "highest_NQR_line_MHz": 1.56}, "Rh": {"Vzz_1e21_V_per_m2": -5.55, "asymmetry": 0.68}, "Ir": {"Vzz_1e21_V_per_m2": -11.4, "asymmetry": 0.75, "Vzz_axis": "along b", "isotope": "191Ir", "quadrupole_coupling_size_MHz": 225, "highest_NQR_line_MHz": 122}}}, "ground_state": {"method": "r²SCAN", "program": "our DFT code", "energy_above_hull_meV_per_atom": 16, "magnetic_order": "ferromagnetic", "kind_of_order_is_decided_in_this_method": false}, "notes_on_the_results": {"notes": ["By Löwdin's projections in our DFT code, Ir's d orbitals hold 8.03 electrons, and dxy + dx²−y² − (dxz + dyz)/2 − dz² is +0.05, with z along the axis of Vzz. These counts move charge from anions to cations, so they compare only between sites with like neighbours, and to about 0.03 electron. A positive imbalance makes Vzz more positive, but uneven p orbitals, which aren't counted, often outweigh it.", "The gradient at Ir is less sure than the known error says.", "The gradient at Ni is less sure than the known error says. In our repeats of gradients over 0.3 × 10²¹ V/m² that passed our other checks, our DFT code's and VASP's sizes differed by over a quarter at 17 of 48 sites of Ni, against 4% of the sites of most other elements.", "At Zr, Ni and Rh, a coarser mesh of k-points may change the gradient by up to a quarter, or by 0.04 × 10²¹ V/m² where it is small.", "The remaining notes are on the crystal's structure and ground state.", "The magnetic order is undecided, since the lowest states are too close to rank with confidence. DFT often gives a metal weak moments that the real one lacks, so this one's may not be real."]}, "run_times": {"this_property": ["Our DFT code, r²SCAN single point with electric field gradients (4 atoms, 16,800 k-points, spin-polarised): 3.6 min on 16 vCPUs (Intel Xeon).", "Our DFT code, r²SCAN single point with electric field gradients on a coarser k-mesh as a check (4 atoms, 6,720 k-points, spin-polarised): 53 s on 16 vCPUs (Intel Xeon).", "Our DFT code, r²SCAN single point (4 atoms, 3,456 k-points, spin-polarised): 57 s on 16 vCPUs (AMD EPYC).", "Together these used 87 vCPU-minutes."]}}